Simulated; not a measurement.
{"material": "ZrO2 with Fe on 18.8% of the cation sites and compensating vacancies on 4.69% of the O sites, stress-free", "series": ["ZrO2 with 6 X on cation sites and 3 anion vacancies, in a cell of 32 formula units, stress-free: the element X changes", "Fluorite oxides with 6 Fe on cation sites and 3 anion vacancies, in a cell of 32 formula units, stress-free: the host changes", "ZrO2 with 2n Fe on cation sites and n anion vacancies, in a cell of 32 formula units, stress-free: the number n changes"], "method": "Plane-wave PAW DFT in our DFT code, with static nuclei, in a neutral periodic cell of 32 formula units, Zr26Fe6O61. Structures were searched with the learned potential PET-MAD, which also proposed the steps, and relaxed on r²SCAN+rVV10's forces at the k-point (¼, ¼, ¼). Values in r²SCAN, PBEsol and LDA are each relaxed again in that functional, on its own lattice, and HSE06's are single points on the r²SCAN+rVV10 structures. Energies, gaps and charges are taken on four k-points that include Γ, after a search for lower electronic states, which also tries spin in the main method, and in the others if the gap is narrow. A gap is between the last filled and the first empty level there, a defect's included. The smooth cutoff is centred at 570 eV, or 510 eV in HSE06. The cell's edges are free and its angles held, but for the monoclinic phase's own. The polar phase's long axis is a, its polar and spacer layers alternate along b, and its polar axis is c. Space groups are those of the pure oxides. Each phase was tested for a plateau by relaxing its atoms further, towards 0.001 eV/Å, and then its cell if they moved, and any fall of over 0.5 meV per formula unit was kept. The cations are in one fixed quasi-random arrangement. The moments of Fe start high and parallel, and there is no Hubbard U. The search for lower states seldom changes that order, though opposed moments can lie lower, and by unlike amounts in different structures. Coordinations are Hoppe's effective ones, with their weighted bond lengths. PET-MAD tried each compensating vacancy or guest anion on each site in turn, separately in each stress-free phase. With several such vacancies that reaches only a few of their arrangements, so a phase's lowest one may lie several to tens of meV per formula unit under the one that is given. The search for the tetragonal phase leans against forms in which Hf and Zr lose their eighth bond, and of two searches for a sevenfold phase, one that keeps it whole is preferred to one that half collapses. Two cells' levels are lined up by the mean electrostatic potential at their O atoms. There is no vibrational, surface or interface energy.", "known_errors": ["The checks against measurements give mean differences, for r²SCAN+rVV10 unless another method is named. Our marks were set beforehand. A value's is in brackets, and changes between compositions or stresses have to be within 50% of their size, with 80% going the right way.", "The polar phase's lattice constants, against measured ones of HfO2 with Ce, Y or Zr and of ZrO2: 0.6% off on 16 values (mark 1%). This met our marks.", "The HSE06 gap, against a film of Hf0.5Zr0.5O2: 6% too high on 1 value (mark 10%). This met our marks.", "The tetragonal phase's energy over the monoclinic's at 0 K, against the heats of that change in hot HfO2 and ZrO2: 28% too high on 2 values (mark 30%); the change is 98% off. This missed our marks.", "Whether the dopants with which one lab found a high remanent polarisation (Y, La, Sr, Ba, Nd, Sm and Er) favour polar over monoclinic HfO2, at 6.25%, more than those with a low one (Al, Ga, In, Mg, Co and Ni): 42 of 42 pairs go the right way. This met our marks. The order within either group wasn't tested.", "Which way HfO2's phases move with more Y, Sr, Ba, Mg or Ce, against experiment: 5 of 6 go the right way. This met our marks. The wrong one is Mg's.", "Other dopants weren't checked, nor the effects of vacancies or strain.", "VASP's r²SCAN+rVV10 differs by 6% on 23 energies (of 36 meV per formula unit on average).", "In undoped crystals, on 33 energies (of 47 meV per formula unit on average), the differences from the RPA are 6% for r²SCAN+rVV10, 33% for r²SCAN, 13% for PBEsol, 35% for LDA and 50% for HSE06.", "A doped cell's stress-free phases are searched twice, the second time harder. So a lower form may remain.", "Another quasi-random arrangement of the dopants changed 84 energies between phases by 24% on average, and 28 meV per formula unit at most."], "doubts": ["Some of these results are doubtful; see the notes after them."], "energy_over_the_polar_phase_meV_per_formula_unit": {"monoclinic (P2₁/c)": {"r²SCAN+rVV10": -52.4, "r²SCAN": -66.9, "PBEsol": -66.4, "LDA": -54.4, "HSE06": -82.3, "methods_agree_on_the_sign": "yes"}, "antipolar orthorhombic (Pbca)": {"r²SCAN+rVV10": -11.3, "r²SCAN": -7.4, "PBEsol": -9.9, "LDA": -12.0, "HSE06": -4.4, "methods_agree_on_the_sign": "yes"}, "tetragonal (P4₂/nmc)": {"r²SCAN+rVV10": -36.2, "r²SCAN": -31.1, "PBEsol": -35.5, "LDA": -46.9, "HSE06": -28.3, "methods_agree_on_the_sign": "yes"}}, "lowest_of_these": {"r²SCAN+rVV10": "monoclinic", "r²SCAN": "monoclinic", "PBEsol": "monoclinic", "LDA": "monoclinic", "HSE06": "monoclinic"}, "r²SCAN+rVV10_over_the_polar_phase_in_two_other_quasi_random_arrangements_searched_once_meV_per_formula_unit": [{"monoclinic": -38.8, "antipolar": -5.5, "tetragonal": -39.3}, {"monoclinic": -36.5, "antipolar": -9.3, "tetragonal": -46.8}], "changes": {"from": "ZrO2, stress-free", "the monoclinic (P2₁/c) phase's energy over the polar phase's, in meV per formula unit": {"r²SCAN+rVV10": -18.2, "r²SCAN": -16.5, "PBEsol": -13.7, "LDA": -14.9, "HSE06": -19.6, "methods_agree_on_the_sign": "yes"}, "the antipolar orthorhombic (Pbca) phase's energy over the polar phase's, in meV per formula unit": {"r²SCAN+rVV10": 2.5, "r²SCAN": 2.6, "PBEsol": 1.3, "LDA": 1.2, "HSE06": 3.0, "methods_agree_on_the_sign": "too close to tell"}, "the tetragonal (P4₂/nmc) phase's energy over the polar phase's, in meV per formula unit": {"r²SCAN+rVV10": -63.0, "r²SCAN": -61.5, "PBEsol": -61.5, "LDA": -57.0, "HSE06": -60.0, "methods_agree_on_the_sign": "yes"}, "the polar phase's gap, in eV": {"r²SCAN+rVV10": -2.92, "r²SCAN": -2.94, "PBEsol": -3.39, "LDA": -3.67, "HSE06": -2.17, "methods_agree_on_the_sign": "yes"}, "the polar phase's last filled and first empty levels, in eV": {"HSE06": [0.37, -1.79]}}, "phases": {"polar orthorhombic (Pca2₁)": {"search": "PET-MAD relaxed 539 starts, of which 80 kept this phase, and r²SCAN+rVV10 refined 6.", "r²SCAN+rVV10": {"a_b_c_A": [5.242, 5.026, 5.067], "volume_per_cation_site_A3": 33.38, "by_element": {"Fe": {"coordination": 5.1, "bond_A": 2.003, "bader_charge_e": 1.85}, "Zr": {"coordination": 6.5, "bond_A": 2.134, "bader_charge_e": 2.68}, "O": {"coordination": 3.3, "bond_A": 2.109, "bader_charge_e": -1.32}}, "mean_anion_shifts_from_fluorite_A": {"tetragonal_along_a": 0.348, "polar_along_c": 0.246, "antipolar_along_c": 0.252}, "moment_muB": 30.0, "rms_shift_from_the_pure_phase_A": 0.16}, "r²SCAN": {"a_b_c_A": [5.268, 5.038, 5.084]}, "PBEsol": {"a_b_c_A": [5.235, 5.018, 5.06]}, "LDA": {"a_b_c_A": [5.18, 4.981, 5.017]}, "gap_eV": {"r²SCAN+rVV10": 1.48, "r²SCAN": 1.46, "PBEsol": 0.48, "LDA": 0.23, "HSE06": 3.35}, "lowest_sites_found": [{"what": "anion vacancy", "bonded_sites": ["Fe", "Fe", "Zr"], "nearest_dopant_A": 2.0, "nearest_vacancy_A": 2.8}, {"what": "anion vacancy", "bonded_sites": ["Fe", "Fe", "Zr"], "nearest_dopant_A": 2.1, "nearest_vacancy_A": 2.8}, {"what": "anion vacancy", "bonded_sites": ["Fe", "Fe", "Zr", "Zr"], "nearest_dopant_A": 2.2, "nearest_vacancy_A": 3.1}]}, "monoclinic (P2₁/c)": {"search": "PET-MAD relaxed 243 starts, of which 224 kept this phase, and r²SCAN+rVV10 refined 7.", "r²SCAN+rVV10": {"a_b_c_A": [5.293, 5.126, 5.15], "angles_deg": [90.0, 90.0, 99.4], "volume_per_cation_site_A3": 34.47, "by_element": {"Fe": {"coordination": 5.0, "bond_A": 1.997, "bader_charge_e": 1.86}, "Zr": {"coordination": 6.5, "bond_A": 2.129, "bader_charge_e": 2.67}, "O": {"coordination": 3.3, "bond_A": 2.105, "bader_charge_e": -1.32}}, "moment_muB": 30.0}, "r²SCAN": {"a_b_c_A": [5.316, 5.144, 5.158], "angles_deg": [90.0, 90.0, 99.6]}, "PBEsol": {"a_b_c_A": [5.288, 5.121, 5.146], "angles_deg": [90.0, 90.0, 99.8]}, "LDA": {"a_b_c_A": [5.238, 5.077, 5.108], "angles_deg": [90.0, 90.0, 99.7]}, "gap_eV": {"r²SCAN+rVV10": 1.47, "r²SCAN": 1.49, "PBEsol": 0.45, "LDA": 0.15, "HSE06": 3.34}, "last_filled_and_first_empty_levels'_shifts_from_the_polar_phase_eV": {"HSE06": [-0.03, -0.04]}, "lowest_sites_found": [{"what": "anion vacancy", "bonded_sites": ["Fe", "Fe", "Zr"], "nearest_dopant_A": 2.0, "nearest_vacancy_A": 2.8}, {"what": "anion vacancy", "bonded_sites": ["Fe", "Fe", "Zr"], "nearest_dopant_A": 2.1, "nearest_vacancy_A": 2.8}, {"what": "anion vacancy", "bonded_sites": ["Fe", "Zr", "Zr"], "nearest_dopant_A": 2.1, "nearest_vacancy_A": 5.6}]}, "antipolar orthorhombic (Pbca)": {"search": "PET-MAD relaxed 363 starts, of which 204 kept this phase, and r²SCAN+rVV10 refined 14.", "r²SCAN+rVV10": {"a_b_c_A": [5.211, 5.016, 5.066], "volume_per_cation_site_A3": 33.11, "by_element": {"Fe": {"coordination": 5.1, "bond_A": 2.004, "bader_charge_e": 1.84}, "Zr": {"coordination": 6.6, "bond_A": 2.138, "bader_charge_e": 2.68}, "O": {"coordination": 3.3, "bond_A": 2.11, "bader_charge_e": -1.32}}, "moment_muB": 30.0}, "r²SCAN": {"a_b_c_A": [5.225, 5.029, 5.081]}, "PBEsol": {"a_b_c_A": [5.207, 5.004, 5.058]}, "LDA": {"a_b_c_A": [5.163, 4.965, 5.016]}, "gap_eV": {"r²SCAN+rVV10": 1.46, "r²SCAN": 1.49, "PBEsol": 0.42, "LDA": 0.12, "HSE06": 3.39}, "last_filled_and_first_empty_levels'_shifts_from_the_polar_phase_eV": {"HSE06": [0.08, 0.12]}, "lowest_sites_found": [{"what": "anion vacancy", "bonded_sites": ["Fe", "Fe", "Zr"], "nearest_dopant_A": 2.0, "nearest_vacancy_A": 2.8}, {"what": "anion vacancy", "bonded_sites": ["Fe", "Fe", "Zr"], "nearest_dopant_A": 2.0, "nearest_vacancy_A": 2.8}, {"what": "anion vacancy", "bonded_sites": ["Fe", "Fe", "Zr", "Zr"], "nearest_dopant_A": 2.2, "nearest_vacancy_A": 3.7}]}, "tetragonal (P4₂/nmc)": {"search": "PET-MAD relaxed 243 starts, of which 223 kept this phase, and r²SCAN+rVV10 refined 18.", "r²SCAN+rVV10": {"a_b_c_A": [5.144, 5.074, 5.053], "volume_per_cation_site_A3": 32.97, "by_element": {"Fe": {"coordination": 4.6, "bond_A": 1.969, "bader_charge_e": 1.85}, "Zr": {"coordination": 6.6, "bond_A": 2.144, "bader_charge_e": 2.68}, "O": {"coordination": 3.3, "bond_A": 2.112, "bader_charge_e": -1.33}}, "moment_muB": 30.0, "rms_shift_from_the_pure_phase_A": 0.35, "share_of_Hf_and_Zr_with_eight_bonds_of_those_that_vacancies_allow": 0.62}, "r²SCAN": {"a_b_c_A": [5.162, 5.086, 5.066]}, "PBEsol": {"a_b_c_A": [5.132, 5.065, 5.043]}, "LDA": {"a_b_c_A": [5.085, 5.021, 5.0]}, "gap_eV": {"r²SCAN+rVV10": 1.6, "r²SCAN": 1.64, "PBEsol": 0.65, "LDA": 0.33, "HSE06": 3.44}, "last_filled_and_first_empty_levels'_shifts_from_the_polar_phase_eV": {"HSE06": [-0.08, 0.02]}, "lowest_sites_found": [{"what": "anion vacancy", "bonded_sites": ["Fe", "Zr", "Zr", "Zr"], "nearest_dopant_A": 2.1, "nearest_vacancy_A": 3.2}, {"what": "anion vacancy", "bonded_sites": ["Fe", "Fe", "Fe", "Zr"], "nearest_dopant_A": 2.1, "nearest_vacancy_A": 3.3}, {"what": "anion vacancy", "bonded_sites": ["Fe", "Zr", "Zr", "Zr"], "nearest_dopant_A": 2.1, "nearest_vacancy_A": 3.2}]}, "non-polar orthorhombic (Pbcn)": {"search": "PET-MAD relaxed 515 starts, of which 13 kept this phase, and r²SCAN+rVV10 refined 5.", "not_found": "In r²SCAN+rVV10 it relaxed to a structure nearer to the tetragonal phase. It ended 0.35 Å rms from the pure tetragonal phase, with 4 atoms over 0.7 Å from its sites, and 15% of the way to the polar phase. That end lies at -12.9 meV per formula unit from the polar phase."}}, "r²SCAN+rVV10_structure_of_the_polar_phase": {"cell_A": [[10.484, 0.0, 0.0], [0.0, 10.052, 0.0], [0.0, 0.0, 10.134]], "fractional_positions": {"Fe": "0.0239 0.0044 0.0028; 0.2295 0.4980 0.2581; 0.4667 0.2291 0.2699; 0.4908 0.5068 0.5075; 0.4623 0.7620 0.7544; 0.7736 0.5218 0.2247", "Zr": "0.0207 0.0051 0.4971; 0.9845 0.2380 0.2444; 0.9856 0.2354 0.7512; 0.0242 0.5089 0.9973; 0.0091 0.5055 0.4979; 0.9945 0.7429 0.2489; 0.9814 0.7464 0.7502; 0.2346 0.0076 0.2459; 0.2334 0.0107 0.7583; 0.2681 0.2513 0.0099; 0.2663 0.2454 0.5009; 0.2323 0.5154 0.7442; 0.2656 0.7439 0.0057; 0.2651 0.7356 0.4934; 0.5087 0.0143 0.0029; 0.5117 0.0038 0.5025; 0.4856 0.2528 0.7459; 0.5124 0.5302 0.9735; 0.4897 0.7304 0.2578; 0.7302 0.0091 0.2415; 0.7302 0.0032 0.7531; 0.7616 0.2362 0.9983; 0.7704 0.2206 0.4997; 0.7517 0.4893 0.7673; 0.7689 0.7518 0.0007; 0.7667 0.7443 0.4939", "O": "0.1375 0.1466 0.1280; 0.1144 0.1461 0.3760; 0.1356 0.1447 0.6263; 0.1075 0.1439 0.8814; 0.0714 0.4014 0.1706; 0.1760 0.4061 0.4266; 0.0635 0.4093 0.6753; 0.1827 0.4087 0.9202; 0.1459 0.6364 0.1306; 0.1098 0.6401 0.3787; 0.1258 0.6467 0.6241; 0.1148 0.6489 0.8761; 0.0681 0.9102 0.1748; 0.1791 0.9050 0.4226; 0.0635 0.9131 0.6800; 0.1822 0.9126 0.9337; 0.3835 0.1090 0.1331; 0.3641 0.1049 0.3805; 0.3869 0.1094 0.6310; 0.3615 0.1204 0.8802; 0.3393 0.3537 0.1827; 0.4426 0.3409 0.4336; 0.3199 0.3488 0.6738; 0.4325 0.3559 0.9203; 0.4042 0.6195 0.1119; 0.3558 0.6031 0.3614; 0.3834 0.6115 0.6199; 0.3606 0.6171 0.8672; 0.3228 0.8418 0.1805; 0.4293 0.8394 0.4245; 0.3106 0.8462 0.6731; 0.4281 0.8521 0.9204; 0.6311 0.1472 0.1247; 0.6161 0.1508 0.3740; 0.6330 0.1376 0.6269; 0.6080 0.1461 0.8739; 0.5809 0.4256 0.6642; 0.6747 0.4092 0.9351; 0.6442 0.6176 0.1296; 0.6094 0.6262 0.4194; 0.6172 0.6490 0.8452; 0.5698 0.8988 0.1724; 0.6784 0.9083 0.4209; 0.5677 0.8904 0.6690; 0.6800 0.9149 0.9323; 0.8855 0.1091 0.1160; 0.8687 0.0964 0.3695; 0.8815 0.0987 0.6181; 0.8546 0.1168 0.8640; 0.8067 0.3481 0.1784; 0.9135 0.3426 0.4215; 0.8166 0.3321 0.6672; 0.9180 0.3582 0.9115; 0.8988 0.6138 0.1195; 0.8603 0.6031 0.3680; 0.8672 0.6016 0.6232; 0.8674 0.6156 0.8781; 0.8177 0.8380 0.1815; 0.9309 0.8353 0.4308; 0.8116 0.8358 0.6754; 0.9294 0.8545 0.9266"}}, "notes_on_the_results": {"doubts": ["In the monoclinic phase our DFT code warned of lower_energy_magnetic_state.", "The cell that is listed as tetragonal is so only on average. It has distorted with the cell's own period, and only 62% of the Hf and Zr that could have eight bonds keep them. An undistorted tetragonal phase would lie higher.", "In the tetragonal phase our DFT code warned of lower_energy_magnetic_state."]}, "run_times": ["one phase's search with PET-MAD, and its r²SCAN+rVV10 relaxations in our DFT code, 20 runs (93 atoms): 1,050 to 9,302 s each on 8 vCPUs (AMD EPYC, Intel Xeon).", "tighter r²SCAN+rVV10 relaxations of the phases in our DFT code, 12 runs (93 atoms): 69 to 424 s each on 8 vCPUs (AMD EPYC, Intel Xeon).", "r²SCAN+rVV10 single points in our DFT code, with a search for lower electronic states and Bader charges (93 atoms): 2,012 s on 8 vCPUs (Intel Xeon).", "the phases, bands and saddle relaxed again in r²SCAN, in our DFT code, with steps from PET-MAD (93 atoms): 7,432 s on 8 vCPUs (Intel Xeon).", "tighter r²SCAN relaxations of the phases in our DFT code (93 atoms): 505 s on 8 vCPUs (Intel Xeon).", "r²SCAN single points in our DFT code, with a search for lower electronic states (93 atoms): 1,460 s on 8 vCPUs (AMD EPYC).", "the phases, bands and saddle relaxed again in PBEsol, in our DFT code, with steps from PET-MAD (93 atoms): 4,332 s on 8 vCPUs (Intel Xeon).", "tighter PBEsol relaxations of the phases in our DFT code (93 atoms): 375 s on 8 vCPUs (Intel Xeon).", "PBEsol single points in our DFT code, with a search for lower electronic states (93 atoms): 897 s on 8 vCPUs (Intel Xeon).", "the phases, bands and saddle relaxed again in LDA, in our DFT code, with steps from PET-MAD (93 atoms): 2,237 s on 8 vCPUs (Intel Xeon).", "tighter LDA relaxations of the phases in our DFT code (93 atoms): 225 s on 8 vCPUs (Intel Xeon).", "LDA single points in our DFT code, with a search for lower electronic states (93 atoms): 804 s on 8 vCPUs (Intel Xeon).", "HSE06 single points in our DFT code, with a search for lower electronic states (93 atoms): 6,234 s on 16 vCPUs (Intel Xeon).", "r²SCAN+rVV10 single points in our DFT code, with a search for lower electronic states, 2 runs (93 atoms): 844 to 1,564 s each on 8 vCPUs (Intel Xeon)."]}